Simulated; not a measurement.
{"formula": "LaTaO4", "space_group": "Pbca", "property": "electronic permittivity and Born charges", "method": {"name": "HSE06 perturbation theory, with the ions held, on the structure from r²SCAN", "program": "dft", "known_error": "In our tests of HSE06 on 19 crystals without moments, the electronic permittivity was typically 2% from the measured one, and at worst 35% too low."}, "notes": ["Those differ slightly, which adds to the error of any difference between the runs, and can by itself fail a check.", "The indices and the reflectance, at normal incidence, hold well below the gap and above the vibrations, and the polarisability is by Clausius and Mossotti's relation. A single permittivity is a mean over directions, and the single index and the reflectance follow from the mean electronic permittivity. The principal indices are listed lowest first, and the birefringence is their spread.", "Tensors have x along a and y in the plane of a and b, and a Born tensor is that of the atom at its site's listed position, with a row for each direction of the field. An element's sites are numbered in the structure's order.", "The values leave out spin–orbit coupling.", "The remaining notes are on the crystal's structure and ground state.", "A real form can lie above another if it is made at high pressure or temperature. DFT can also misrank two forms, as r²SCAN puts rutile above anatase, and hcp Co above bcc.", "In a wide-gap oxide of Ti, V, Nb, Ta, Mo or W, the gap in r²SCAN is typically 0 to 15% below the measured edge of absorption, by our tests."], "caution": "Some of these results are doubtful; see the notes after them.", "structure": {"cell": {"a": 7.523, "b": 7.962, "c": 11.1}, "sites": [["La", "8c", 0.247, 0.1275, 0.0262], ["Ta", "8c", 0.0003, 0.6156, 0.7503], ["O", "8c", 0.0021, 0.1265, 0.2472], ["O", "8c", 0.07, 0.122, 0.5801], ["O", "8c", 0.0685, 0.6266, 0.5793], ["O", "8c", 0.2499, 0.126, 0.8067]], "relaxed_in": "r²SCAN", "starting_structure": "a calculated one from the Materials Project"}, "values": {"electronic_permittivity": 4.35, "refractive_index": 2.09, "principal_refractive_indices": [2.055, 2.085, 2.118], "birefringence": 0.063, "reflectance_below_the_gap": 0.124, "electronic_polarisability_Å3_per_formula_unit": 10.5, "electronic_permittivity_tensor": [[4.35, 0, 0], [0, 4.49, 0], [0, 0, 4.22]], "born_charges_e": [{"site": "La", "mean": 4.21, "tensor": [[4.3, 0, 0], [0.01, 4.22, -0.05], [0.03, 0.05, 4.12]]}, {"site": "Ta", "mean": 7.08, "tensor": [[7.05, -0.02, 0.19], [-0.04, 7.79, 0.09], [0.13, 0.03, 6.41]]}, {"site": "O1", "mean": -2.93, "tensor": [[-1.48, -0.01, 0.2], [0, -5.9, 0.02], [0.21, 0.02, -1.39]]}, {"site": "O2", "mean": -2.71, "tensor": [[-2.38, -0.02, 0.69], [-0.01, -2.4, 0.06], [0.33, 0.08, -3.35]]}, {"site": "O3", "mean": -2.72, "tensor": [[-2.42, -0.07, 0.63], [-0.05, -2.39, 0.08], [0.25, 0.11, -3.35]]}, {"site": "O4", "mean": -2.94, "tensor": [[-5.07, 0, 0.02], [0, -1.32, -0.04], [0.01, -0.06, -2.43]]}]}, "measured": ["Measured on LaTaO4 (monoclinic P21/c): electronic permittivity 4.63 (ceramic, 300 K, infrared reflectivity fit)."], "ground_state": {"method": "r²SCAN", "program": "dft", "energy_above_hull_meV_per_atom": 19, "magnetic_order": "none"}, "notes_on_the_results": {"notes": ["The field's k-mesh was a little too coarse. So HSE06's response is corrected by two thirds of the change that r²SCAN shows from that mesh to a converged one, since HSE06's electronic permittivity changed by about that share in our tests. Uncorrected, the mean electronic permittivity is 4.30.", "The structure's stability wasn't tested in HSE06. In r²SCAN a vibration at Γ is imaginary, at 89i cm⁻¹.", "The remaining notes are on the crystal's structure and ground state.", "The crystal's structure is within 0.1 Å of space group Pbcm.", "The crystal lies 19 meV per atom above another structure of this formula, a measured one (COD 1528966) in space group P2_1/c."]}, "run_times": {"this_property": ["HSE06 single point (48 atoms, 4 k-points): 24 s on 16 vCPUs (AMD EPYC).", "HSE06 DFPT permittivity and Born charges with their ground state (48 atoms, 4 k-points): 28 min on 16 vCPUs (AMD EPYC).", "r²SCAN DFPT permittivity and Born charges with their ground state (48 atoms, 4 k-points): 3.1 min on 16 vCPUs (AMD EPYC).", "r²SCAN DFPT permittivity and Born charges with their ground state (48 atoms, 18 k-points, further k-points of its own for the field's response): 78 s on 16 vCPUs (AMD EPYC).", "Together these used 8.6 vCPU-hours."]}}